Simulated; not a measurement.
{"formula": "LaIrPt", "space_group": "P-6m2", "property": "optical response and colour of a metal", "method": {"name": "r²SCAN", "program": "dft", "known_error": "In our tests on 21 metals, its reflectance near 633 nm missed the measured one by 4 percentage points in the median, but by 19 to 28 in copper, TiN and AuAl₂, and in an earlier test by 38 in VN."}, "notes": ["The spectrum is that of independent particles, without local fields or spin–orbit coupling. The free electrons' damping isn't calculated, but taken as 0.1 eV. The transitions between bands are smeared by 0.1 eV, and their lifetimes, which would smooth peaks and dips, are left out.", "A reflectance is a flat surface's at normal incidence, and the colour is that of its mirror reflection in daylight. They and ε are means over polarisations. The film is free-standing and has that mean ε, and the sunlight is AM1.5G. The sphere is far smaller than the wavelength, and a value for a range is a mean over photon energy.", "r²SCAN misplaces the f levels of La, so the transitions from or to them are unreliable.", "The lowest plasmon is taken as the first energy at which ε₁ rises through zero with an ε₂ under 2, or under 5 if that zero is sharp. The strongest peak of energy loss can lie far higher. Over 8 eV ε₁ often grazes zero, so the plasmon can be many eV wide, and another zero could have counted. Its energy hasn't been tested against measurement."], "values": {"unscreened_plasma_energy_of_free_electrons_eV": 1.54, "least_unscreened_plasma_energy_over_polarisations_eV": 1.49, "polarisation_of_plasmon_and_onset": "none, as they are those of the mean ε", "lowest_plasmon_eV": 12.06, "interband_onset_eV": null, "reflectance_percent": {"450 nm": 56, "550 nm": 56, "633 nm": 58, "650 nm": 58}, "permittivity_at_633_nm": {"ε1": 9.0, "ε2": 34}, "interband_ε2": {"0.5 eV": 13, "0.75 eV": 14, "1 eV": 16, "1.25 eV": 25, "1.5 eV": 39, "2 eV": 34, "3 eV": 22, "5 eV": 7.0}, "colour_CIELAB": {"L*": 80, "a*": 2, "b*": 0, "C*": 2}, "sunlight_absorbed_by_an_opaque_piece_percent": 44, "daylight_through_a_10_nm_film_percent": 14, "width_of_hyperbolic_range_eV": 0.0, "absorption_of_a_small_sphere_in_water_um2_per_um3": {"400 to 700 nm": 9.3, "700 to 1350 nm": 2.0}, "mean_interband_ε2_from_800_to_2500_nm": 21}, "structure": {"cell": {"a": 4.368, "c": 4.094}, "sites": [["La", "1a", 0, 0, 0], ["Ir", "1d", "1/3", "2/3", 0.5], ["Pt", "1f", "2/3", "1/3", 0.5]], "relaxed_in": "r²SCAN", "starting_structure": "a calculated one from the Alexandria database"}, "ground_state": {"method": "r²SCAN", "program": "dft", "energy_above_hull_meV_per_atom": 79, "magnetic_order": "none"}, "notes_on_the_results": {"notes": ["The free electrons' plasma energy is 1.54 eV (1.5 across c and 1.6 along c). The mean ε₁ first rises through zero at 0.22 eV, but with an ε₂ of 28 that is too damped to count as a plasmon. The lowest zero that is sharp, or has little loss, is the plasmon at 12.06 eV.", "Up to 8 eV, the mean ε₂ of the transitions between bands has a local peak of 39 at 1.6 eV. It is already over 1 at 0.3 eV, the lowest energy that is looked at, so no onset is given. A clear window, in which it stays under 1 just above the plasmon, is looked for only where the plasmon lies under 5 eV.", "At 633 nm, depending on the polarisation, it reflects 62% across c and 52% along c, a contrast of 10 points.", "The absorption of a small sphere of it in water has no strong, clear peak between 0.5 and 5 eV, but rises to 74 μm² per μm³ by 5 eV. The sphere's plasmon needs ε₁ near −3.5 and a small ε₂.", "From 3.01 eV to 4.56 eV, ε₁ is negative for one polarisation and positive for another, and that is the widest of several such stretches. But to count as hyperbolic it has to be larger in size than ε₂ in both, and no such range is 0.05 eV wide. Within that stretch it comes nearest at 3.72 eV, where ε is −10 + 15i across c and 2.5 + 11i along c.", "The remaining notes are on the crystal's structure and ground state.", "Another structure of this formula, one from Alexandria in space group Imma, lies 62 meV per atom below the crystal."]}, "run_times": {"this_property": ["r²SCAN single point with independent-particle optics (3 atoms, 1,100 k-points, 66 bands, k·p interpolation between the k-points): 24 s on 4 vCPUs (AMD EPYC)."]}}